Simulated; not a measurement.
{"formula": "MnPd8Te2", "space_group": "C2/m", "property": "altermagnetism and spin splitting", "method": {"name": "r²SCAN", "program": "dft", "known_error": "Its classing of a given order agreed with a second analysis for all 137 antiferromagnets in our tests, so it is as sure as the calculated order and structure."}, "notes": ["The values leave out spin–orbit coupling.", "The remaining notes are on the crystal's structure and ground state.", "r²SCAN can give a metal moments that are too large, or that the real one lacks, and can choose the wrong order."], "values": {"is_altermagnet": false, "largest_spin_moment_within_a_sphere_μB": 4.26}, "structure": {"cell": {"a": 15.322, "b": 4.067, "c": 6.295, "beta": 109.48}, "sites": [["Mn", "2a", 0, 0, 0], ["Pd", "4i", 0.084, 0, 0.4544], ["Pd", "4i", 0.1747, 0, 0.9396], ["Pd", "4i", 0.3645, 0, 0.7991], ["Pd", "4i", 0.4639, 0, 0.2539], ["Te", "4i", 0.3084, 0, 0.338]], "relaxed_in": "r²SCAN", "starting_structure": "a calculated one from the Alexandria database"}, "ground_state": {"method": "r²SCAN", "program": "dft", "energy_above_hull_meV_per_atom": 21, "magnetic_order": "antiferromagnetic"}, "notes_on_the_results": {"notes": ["In the calculated order, spins are parallel out to 4.07 Å, and opposed in all of the Mn–Mn pairs at 6.29 Å and in all at 7.49 Å. The real crystal's pattern can be another.", "It isn't an altermagnet, since a translation takes one spin's atoms to the other's, which makes the two spins' bands the same at every k-point. None of the orders that were searched is one."]}}